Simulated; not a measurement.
{"formula": "C31H16BF13N2", "space_group": "P1", "property": "spin–orbit splittings at the band edges", "method": {"name": "r²SCAN with spin–orbit coupling", "program": "dft", "known_error": "In our tests on 11 semiconductors with no atom heavier than tellurium, r²SCAN's split-off energies were typically 5% under the measured ones (in Carrier and Wei, arXiv:cond-mat/0403409), while its gaps are usually too narrow, and its spin splittings have had only one test against measurement (Sakano et al., arXiv:1205.3005)."}, "notes": ["The bands, and so the gap, were made self-consistent with spin–orbit coupling, with no atom moved."], "caution": "The crystal's structure or ground state is in some doubt; see the notes after the results.", "structure": {"cell": {"a": 7.189, "b": 9.824, "c": 9.965, "alpha": 92.05, "beta": 100.52, "gamma": 109.82}, "sites": [["C", "1a", 0, 0, 0], ["C", "1a", 0.0101, 0.9021, 0.7983], ["C", "1a", 0.0367, 0.5251, 1.0026], ["C", "1a", 0.0635, 0.0871, 0.1326], ["C", "1a", 0.0894, 0.4132, 0.9502], ["C", "1a", 0.0977, 0.8889, 0.6868], ["C", "1a", 0.1787, 0.2625, 0.3807], ["C", "1a", 0.1985, 0.6495, 0.0929], ["C", "1a", 0.237, 0.3541, 0.515], ["C", "1a", 0.2496, 0.1091, 0.2195], ["C", "1a", 0.2936, 0.9793, 0.6813], ["C", "1a", 0.3065, 0.1959, 0.3431], ["C", "1a", 0.3703, 0.8763, 0.4583], ["C", "1a", 0.4186, 0.9759, 0.586], ["C", "1a", 0.5864, 0.1603, 0.755], ["C", "1a", 0.6011, 0.0882, 0.635], ["C", "1a", 0.6284, 0.7297, 0.7247], ["C", "1a", 0.692, 0.4043, 0.8867], ["C", "1a", 0.7405, 0.2881, 0.8374], ["C", "1a", 0.7451, 0.5658, 0.3512], ["C", "1a", 0.7844, 0.7124, 0.336], ["C", "1a", 0.8025, 0.9056, 0.9408], ["C", "1a", 0.806, 0.841, 0.8162], ["C", "1a", 0.8207, 0.5253, 0.4756], ["C", "1a", 0.8389, 0.5221, 0.9695], ["C", "1a", 0.8973, 0.8156, 0.4457], ["C", "1a", 0.9424, 0.2962, 0.8669], ["C", "1a", 0.937, 0.6307, 0.5825], ["C", "1a", 0.9334, 0.1516, 0.1734], ["C", "1a", 0.9775, 0.7779, 0.5706], ["C", "1a", 0.9916, 0.2401, 0.2959], ["H", "1a", 0.2435, 0.4154, 0.9765], ["H", "1a", 0.2584, 0.8953, 0.3787], ["H", "1a", 0.3105, 0.7617, 0.4753], ["H", "1a", 0.3498, 0.0581, 0.1901], ["H", "1a", 0.4499, 0.2116, 0.4103], ["H", "1a", 0.5063, 0.8945, 0.4167], ["H", "1a", 0.4905, 0.7234, 0.7595], ["H", "1a", 0.5385, 0.4019, 0.8595], ["H", "1a", 0.6111, 0.7537, 0.6181], ["H", "1a", 0.641, 0.622, 0.7259], ["H", "1a", 0.6726, 0.8866, 0.9869], ["H", "1a", 0.7308, 0.1198, 0.5873], ["H", "1a", 0.7887, 0.1351, 0.1072], ["H", "1a", 0.8, 0.6115, 1.0072], ["H", "1a", 0.8915, 0.2914, 0.3251], ["H", "1a", 0.9826, 0.2081, 0.8276], ["B", "1a", 0.3492, 0.0942, 0.9286], ["N", "1a", 0.1241, 0.9981, 0.9133], ["N", "1a", 0.4011, 0.0938, 0.7834], ["F", "1a", 0.12, 0.292, 0.6039], ["F", "1a", 0.1304, 0.7533, 0.1328], ["F", "1a", 0.2192, 0.4861, 0.5008], ["F", "1a", 0.282, 0.6064, 0.2093], ["F", "1a", 0.3514, 0.7146, 0.0296], ["F", "1a", 0.3783, 0.2323, 0.985], ["F", "1a", 0.4295, 0.3795, 0.5787], ["F", "1a", 0.4728, 0.0338, 0.0124], ["F", "1a", 0.6374, 0.4655, 0.2475], ["F", "1a", 0.7149, 0.7529, 0.2171], ["F", "1a", 0.7837, 0.3853, 0.4921], ["F", "1a", 0.9276, 0.9551, 0.4297], ["F", "1a", 1.0117, 0.588, 0.6989]], "relaxed_in": "r²SCAN+rVV10", "starting_structure": "a measured one from the Crystallography Open Database"}, "values": {"r²SCAN_gap_without_the_coupling_eV": 1.62, "r²SCAN_gap_with_the_coupling_eV": 1.62, "valence_top_at": "Γ", "conduction_bottom_at": "Γ", "valence_spin_splitting_meV": 0, "valence_spin_splitting_coefficient_α_eV_Å": "under 0.05", "conduction_spin_splitting_meV": 0, "conduction_spin_splitting_coefficient_α_eV_Å": "under 0.05"}, "ground_state": {"method": "r²SCAN+rVV10", "program": "dft", "energy_above_hull_meV_per_atom": 312, "magnetic_order": "none"}, "notes_on_the_results": {"notes": ["Without the coupling, neither edge is a threefold level that lies clear of the other bands, so no split-off energy is given.", "Spins at the valence edge: the band's two branches lie within 1 meV of each other. Near Γ they have no splitting that is linear in k, or one with a coefficient under 0.05 eV Å.", "Spins at the conduction edge: the band's two branches lie within 1 meV of each other. Near Γ they have no splitting that is linear in k, or one with a coefficient under 0.05 eV Å.", "The remaining notes are on the crystal's structure and ground state.", "In our tests on crystals of molecules, so narrow a gap in r²SCAN+rVV10 was typically 25 to 40% narrower than HSE06's, which may itself be too narrow."]}, "run_times": {"this_property": ["r²SCAN single point, 2 runs (63 atoms): 23 s (18 k-points) and 66 s (72 k-points) on 16 vCPUs (Intel Xeon).", "r²SCAN single point with band energies, 2 runs (63 atoms, 18 k-points): 23 s (bands at 7 k-points) and 94 s (bands at 76 k-points) on 16 vCPUs (Intel Xeon).", "r²SCAN+SOC single point with band energies (63 atoms, 18 k-points, with a search for the band edges over many further k-points): 5.8 min on 16 vCPUs (Intel Xeon).", "Together these used 2.5 vCPU-hours."]}}